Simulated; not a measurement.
{"material": "monolayer MoTe₂ on IrTe₂", "family": "contacts to monolayer semiconductors", "design": {"channel": "MoTe2", "contact": "IrTe2", "face": null}, "system": "monolayer MoTe₂ on IrTe₂", "channel": "MoTe₂", "contact": "IrTe₂", "contact_structure": "1T", "contact_face": "(0001)", "method": "One unstrained sheet on a slab of the contact, relaxed in r²SCAN+rVV10 by our DFT code, with 0.1 eV of Gaussian smearing, from a structure that the learned potential PET-MAD had chosen and relaxed. The Fermi level and the electrostatic potential are from r²SCAN+rVV10 single points in our DFT code. The work of separation is from r²SCAN+rVV10 single points on the whole and its two parts, in our DFT code. The free sheet's HSE06 band edges, from our DFT code, with corrections for spin–orbit coupling and the k-mesh from r²SCAN+rVV10 in VASP 6.6.1 (our patched build), are placed by the electrostatic potential at the sheet's innermost atoms. The values are the cells' weighted mean.", "check_against_measurements": {"summary": "Against published spectra of 18 monolayers on clean conductors (such as those of Bruix et al.), hole barriers were 0.20 eV off (root mean square, and 0.64 at worst), and the change from one channel to another 0.13 eV off, while three monolayer transistors' electron barriers (Xing et al. and Liu et al.) were 0.16 to 0.63 eV under the calculated ones. The change from one contact to another is much less sure: in those spectra it was 0.23 eV off, no better than predicting no change (0.20), and in devices, mostly of thicker flakes that were calculated as one sheet, it was 0.34 eV off against 0.42, a gain that rests on one laboratory's series, with only 5 of 14 large calculated changes measured at half their size or more. One more measured contact gave no result, as its relaxation didn't settle. A later comparison, with one spectrum each of MoSSe, WSSe, PtTe₂, phosphorene, arsenene and PbI₂ (such as that of Sakano et al.), was worse: their hole barriers were 0.38 eV off (0.73 for phosphorene), and a change of channel 0.41 eV, against 0.73 for predicting none. Beyond those, only the dichalcogenides of Mo and W, PtSe₂, InSe and GaSe were compared. The other properties, the metallic compounds and most of the other contacts weren't.", "properties": {"electron barrier": {"bar": "missed, with an error of 0.23 eV in a change of contact in spectra, against 0.20 for predicting no change, though it met the bar in devices and, over all the spectra, for a change of channel", "least_change_taken_as_resolved": "0.45 eV"}, "hole barrier": {"bar": "missed, with an error of 0.23 eV in a change of contact in spectra, against 0.20 for predicting no change, though it met the bar in devices and, over all the spectra, for a change of channel", "least_change_taken_as_resolved": "0.45 eV"}}, "failed": {"a barrier's change between two contacts, against spectra": "an error in a change of 0.23 eV, against a bar of 0.40 and 0.20 for predicting no change, though it beat that against devices"}}, "limits": "This is an ideal, clean and static contact to an undoped sheet, unlike a metal that is evaporated straight onto one. The free sheet's edges are moved rigidly, which leaves out the contact's screening of the gap and the mixing of their states. Barriers read from transistors can be far lower. Only pure Fe, Co and Ni have spin, and no charge density wave is looked for, though a contact's free top layer can relax into one. The sheet can shift one thin slab's work function by up to about 0.3 eV.", "definitions": "The electron barrier is the sheet's conduction edge less the Fermi level, and the hole barrier the Fermi level less its valence edge. The spacing is between the two facing planes of atoms. The work of separation parts the two without letting either relax.", "free_sheet": {"structure": "2H", "lattice_A": [3.539, 3.539], "ionisation_energy_eV": 5.079, "electron_affinity_eV": 3.703}, "values": {"electron_barrier_eV": 0.837, "hole_barrier_eV": 0.539, "work_function_of_slab_underside_eV": 5.118, "vacuum_level_change_on_adding_sheet_eV": -0.58, "rigid_work_of_separation_J_per_m2": 0.362, "spacing_between_outer_planes_A": 3.443}, "cells": [{"contact_thickness": "2 layers", "contact_strains": [0.0178, 0.0178], "area_A2": 97.61, "weight": 0.187, "values": {"electron_barrier_eV": 0.821, "hole_barrier_eV": 0.555, "work_function_of_slab_underside_eV": 5.062, "vacuum_level_change_on_adding_sheet_eV": -0.543, "rigid_work_of_separation_J_per_m2": 0.382, "spacing_between_outer_planes_A": 3.418}, "largest_force_eV_per_A": 0.024, "structure_from_learned_potential": {"cell_A": [[10.616, 0.0, 0.0], [-5.308, 9.194, 0.0], [0.0, 0.0, 28.929]], "symbols": ["Mo", "Te", "Te", "Mo", "Te", "Te", "Mo", "Te", "Te", "Mo", "Te", "Te", "Mo", "Te", "Te", "Mo", "Te", "Te", "Mo", "Te", "Te", "Mo", "Te", "Te", "Mo", "Te", "Te", "Te", "Te", "Te", "Te", "Te", "Te", "Te", "Ir", "Ir", "Ir", "Ir", "Ir", "Ir", "Ir", "Te", "Te", "Te", "Te", "Te", "Te", "Te", "Te", "Te", "Te", "Te", "Te", "Te", "Te", "Ir", "Ir", "Ir", "Ir", "Ir", "Ir", "Ir", "Te", "Te", "Te", "Te", "Te", "Te", "Te"], "positions_A": [[0.901, 3.902, 20.123], [0.902, 5.942, 21.921], [0.898, 5.946, 18.319], [-0.868, 6.959, 20.13], [-0.857, 9.003, 21.919], [-0.86, 8.996, 18.32], [-2.618, 10.038, 20.129], [-2.637, 12.077, 21.922], [-2.634, 12.083, 18.315], [4.432, 3.911, 20.132], [4.435, 5.952, 21.929], [4.437, 5.966, 18.351], [2.663, 6.98, 20.131], [2.677, 9.018, 21.918], [2.686, 9.021, 18.319], [0.904, 10.031, 20.121], [0.895, 12.069, 21.92], [0.885, 12.078, 18.324], [7.976, 3.885, 20.132], [7.982, 5.931, 21.929], [7.972, 5.925, 18.35], [6.214, 6.969, 20.144], [6.226, 9.014, 21.927], [6.24, 9.008, 18.342], [4.454, 10.034, 20.128], [4.446, 12.07, 21.922], [4.444, 12.067, 18.314], [-0.046, -0.003, 14.937], [3.799, 1.319, 14.967], [0.764, 3.942, 14.997], [-2.26, 6.609, 14.917], [7.599, 2.616, 14.957], [4.566, 5.218, 14.916], [1.501, 7.881, 14.958], [1.506, 1.754, 13.669], [5.328, 3.038, 13.62], [2.271, 5.68, 13.654], [-0.749, 8.347, 13.608], [-1.501, 4.387, 13.662], [6.06, 7.007, 13.64], [8.317, 0.433, 13.612], [-0.76, 2.199, 12.309], [3.029, 3.488, 12.311], [0.009, 6.132, 12.299], [-3.045, 8.771, 12.298], [6.84, 4.814, 12.304], [3.782, 7.431, 12.293], [6.069, 0.877, 12.237], [0.0, 0.0, 9.648], [3.792, 1.313, 9.648], [0.758, 3.94, 9.648], [-2.275, 6.567, 9.648], [7.583, 2.627, 9.648], [4.55, 5.254, 9.648], [1.517, 7.881, 9.648], [1.517, 1.751, 8.351], [5.308, 3.065, 8.351], [2.275, 5.692, 8.351], [-0.758, 8.318, 8.351], [-1.517, 4.378, 8.351], [6.066, 7.005, 8.351], [8.341, 0.438, 8.351], [-0.758, 2.189, 7.0], [3.033, 3.502, 7.0], [0.0, 6.129, 7.0], [-3.033, 8.756, 7.0], [6.825, 4.816, 7.0], [3.792, 7.443, 7.0], [6.066, 0.876, 7.0]]}, "structure_after_dft": {"cell_A": [[10.616, 0.0, 0.0], [-5.308, 9.194, 0.0], [0.0, 0.0, 28.929]], "symbols": ["Mo", "Te", "Te", "Mo", "Te", "Te", "Mo", "Te", "Te", "Mo", "Te", "Te", "Mo", "Te", "Te", "Mo", "Te", "Te", "Mo", "Te", "Te", "Mo", "Te", "Te", "Mo", "Te", "Te", "Te", "Te", "Te", "Te", "Te", "Te", "Te", "Ir", "Ir", "Ir", "Ir", "Ir", "Ir", "Ir", "Te", "Te", "Te", "Te", "Te", "Te", "Te", "Te", "Te", "Te", "Te", "Te", "Te", "Te", "Ir", "Ir", "Ir", "Ir", "Ir", "Ir", "Ir", "Te", "Te", "Te", "Te", "Te", "Te", "Te"], "positions_A": [[0.897, 3.9, 20.121], [0.898, 5.941, 21.921], [0.895, 5.941, 18.321], [-0.87, 6.951, 20.126], [-0.856, 9.001, 21.917], [-0.86, 8.989, 18.323], [-2.61, 10.04, 20.125], [-2.641, 12.081, 21.923], [-2.639, 12.086, 18.32], [4.425, 3.916, 20.13], [4.427, 5.959, 21.927], [4.433, 5.972, 18.364], [2.654, 6.985, 20.126], [2.675, 9.023, 21.917], [2.688, 9.025, 18.323], [0.902, 10.029, 20.113], [0.885, 12.066, 21.919], [0.875, 12.079, 18.333], [7.972, 3.872, 20.13], [7.981, 5.923, 21.927], [7.967, 5.916, 18.364], [6.216, 6.967, 20.145], [6.232, 9.018, 21.926], [6.244, 9.006, 18.354], [4.46, 10.03, 20.125], [4.445, 12.067, 21.922], [4.442, 12.064, 18.32], [-0.041, -0.001, 14.905], [3.791, 1.31, 14.931], [0.76, 3.938, 14.963], [-2.262, 6.594, 14.887], [7.593, 2.616, 14.923], [4.557, 5.218, 14.888], [1.505, 7.878, 14.927], [1.503, 1.75, 13.666], [5.321, 3.038, 13.631], [2.27, 5.679, 13.659], [-0.753, 8.337, 13.62], [-1.505, 4.382, 13.662], [6.058, 7.003, 13.656], [8.316, 0.43, 13.62], [-0.766, 2.194, 12.291], [3.025, 3.486, 12.295], [0.01, 6.128, 12.286], [-3.043, 8.762, 12.288], [6.832, 4.809, 12.293], [3.781, 7.434, 12.284], [6.063, 0.871, 12.241], [0.0, 0.0, 9.67], [3.792, 1.313, 9.67], [0.758, 3.94, 9.67], [-2.275, 6.567, 9.67], [7.583, 2.627, 9.67], [4.55, 5.254, 9.67], [1.517, 7.881, 9.67], [1.517, 1.751, 8.335], [5.308, 3.065, 8.335], [2.275, 5.692, 8.335], [-0.758, 8.318, 8.335], [-1.517, 4.378, 8.335], [6.066, 7.005, 8.335], [8.341, 0.438, 8.335], [-0.758, 2.189, 7.007], [3.033, 3.502, 7.007], [0.0, 6.129, 7.007], [-3.033, 8.756, 7.007], [6.825, 4.816, 7.007], [3.792, 7.443, 7.007], [6.066, 0.876, 7.007]]}}, {"contact_thickness": "2 layers", "contact_strains": [-0.0041, -0.0041], "area_A2": 173.52, "weight": 0.813, "values": {"electron_barrier_eV": 0.841, "hole_barrier_eV": 0.535, "work_function_of_slab_underside_eV": 5.131, "vacuum_level_change_on_adding_sheet_eV": -0.589, "rigid_work_of_separation_J_per_m2": 0.358, "spacing_between_outer_planes_A": 3.449}, "largest_force_eV_per_A": 0.014, "structure_from_learned_potential": {"cell_A": [[14.155, 0.0, 0.0], [-7.078, 12.259, 0.0], [0.0, 0.0, 29.277]], "symbols": ["Mo", "Te", "Te", "Mo", "Te", "Te", "Mo", "Te", "Te", "Mo", "Te", "Te", "Mo", "Te", "Te", "Mo", "Te", "Te", "Mo", "Te", "Te", "Mo", "Te", "Te", "Mo", "Te", "Te", "Mo", "Te", "Te", "Mo", "Te", "Te", "Mo", "Te", "Te", "Mo", "Te", "Te", "Mo", "Te", "Te", "Mo", "Te", "Te", "Mo", "Te", "Te", "Te", "Te", "Te", "Te", "Te", "Te", "Te", "Te", "Te", "Te", "Te", "Te", "Te", "Ir", "Ir", "Ir", "Ir", "Ir", "Ir", "Ir", "Ir", "Ir", "Ir", "Ir", "Ir", "Ir", "Te", "Te", "Te", "Te", "Te", "Te", "Te", "Te", "Te", "Te", "Te", "Te", "Te", "Te", "Te", "Te", "Te", "Te", "Te", "Te", "Te", "Te", "Te", "Te", "Te", "Te", "Ir", "Ir", "Ir", "Ir", "Ir", "Ir", "Ir", "Ir", "Ir", "Ir", "Ir", "Ir", "Ir", "Te", "Te", "Te", "Te", "Te", "Te", "Te", "Te", "Te", "Te", "Te", "Te", "Te"], "positions_A": [[3.418, 8.924, 20.487], [3.438, 10.974, 22.277], [3.432, 10.961, 18.703], [1.67, 12.006, 20.486], [1.669, 14.06, 22.256], [1.687, 14.034, 18.665], [-0.102, 15.066, 20.446], [-0.107, 17.105, 22.236], [-0.112, 17.1, 18.634], [-1.89, 18.115, 20.448], [-1.878, 20.149, 22.257], [-1.907, 20.156, 18.667], [6.958, 8.917, 20.452], [6.98, 10.963, 22.246], [6.962, 10.953, 18.653], [5.207, 11.988, 20.468], [5.21, 14.043, 22.246], [5.207, 14.021, 18.652], [3.444, 15.068, 20.452], [3.426, 17.112, 22.236], [3.433, 17.106, 18.63], [1.657, 18.126, 20.435], [1.657, 20.161, 22.236], [1.648, 20.168, 18.631], [10.492, 8.943, 20.443], [10.501, 10.982, 22.237], [10.513, 10.988, 18.64], [8.734, 11.998, 20.437], [8.738, 14.04, 22.228], [8.734, 14.037, 18.626], [6.968, 15.063, 20.438], [6.952, 17.102, 22.238], [6.952, 17.115, 18.641], [5.187, 18.14, 20.442], [5.176, 20.173, 22.248], [5.19, 20.198, 18.65], [14.027, 8.95, 20.477], [14.035, 10.993, 22.267], [14.061, 10.998, 18.688], [12.274, 12.016, 20.453], [12.274, 14.055, 22.236], [12.289, 14.053, 18.638], [10.501, 15.064, 20.432], [10.496, 17.096, 22.238], [10.483, 17.112, 18.641], [8.718, 18.127, 20.456], [8.717, 20.162, 22.268], [8.712, 20.185, 18.691], [0.028, 0.068, 15.233], [3.815, 0.974, 15.246], [1.127, 3.8, 15.248], [-1.602, 6.608, 15.235], [-4.33, 9.463, 15.25], [7.606, 1.928, 15.222], [4.935, 4.747, 15.245], [2.23, 7.558, 15.184], [-0.544, 10.384, 15.19], [11.44, 2.881, 15.239], [8.732, 5.704, 15.257], [6.041, 8.552, 15.212], [3.281, 11.379, 15.164], [1.665, 1.616, 13.823], [5.438, 2.548, 13.833], [2.764, 5.343, 13.829], [0.023, 8.178, 13.835], [-2.726, 11.041, 13.834], [9.264, 3.503, 13.859], [6.565, 6.32, 13.855], [3.855, 9.154, 13.827], [1.082, 11.99, 13.828], [-1.05, 4.418, 13.844], [-3.786, 7.261, 13.864], [7.67, 10.122, 13.839], [12.017, 0.696, 13.83], [-0.503, 2.243, 12.416], [3.287, 3.171, 12.401], [0.581, 5.988, 12.438], [-2.158, 8.839, 12.453], [-4.874, 11.688, 12.413], [7.088, 4.122, 12.45], [4.386, 6.943, 12.447], [1.654, 9.779, 12.458], [5.987, 0.357, 12.431], [10.918, 5.063, 12.462], [8.195, 7.906, 12.46], [5.485, 10.744, 12.446], [9.819, 1.306, 12.454], [0.0, 0.0, 9.79], [3.811, 0.943, 9.79], [1.089, 3.772, 9.79], [-1.633, 6.601, 9.79], [-4.355, 9.43, 9.79], [7.622, 1.886, 9.79], [4.9, 4.715, 9.79], [2.178, 7.544, 9.79], [-0.544, 10.373, 9.79], [11.433, 2.829, 9.79], [8.711, 5.658, 9.79], [5.989, 8.487, 9.79], [3.267, 11.316, 9.79], [1.633, 1.572, 8.424], [5.444, 2.515, 8.424], [2.722, 5.344, 8.424], [0.0, 8.172, 8.424], [-2.722, 11.001, 8.424], [9.255, 3.458, 8.424], [6.533, 6.286, 8.424], [3.811, 9.116, 8.424], [1.089, 11.944, 8.424], [-1.089, 4.401, 8.424], [-3.811, 7.23, 8.424], [7.622, 10.058, 8.424], [11.977, 0.629, 8.424], [-0.544, 2.2, 7.0], [3.267, 3.143, 7.0], [0.544, 5.972, 7.0], [-2.178, 8.801, 7.0], [-4.9, 11.63, 7.0], [7.078, 4.086, 7.0], [4.355, 6.915, 7.0], [1.633, 9.744, 7.0], [5.989, 0.314, 7.0], [10.889, 5.029, 7.0], [8.166, 7.858, 7.0], [5.444, 10.687, 7.0], [9.8, 1.257, 7.0]]}, "structure_after_dft": {"cell_A": [[14.155, 0.0, 0.0], [-7.078, 12.259, 0.0], [0.0, 0.0, 29.277]], "symbols": ["Mo", "Te", "Te", "Mo", "Te", "Te", "Mo", "Te", "Te", "Mo", "Te", "Te", "Mo", "Te", "Te", "Mo", "Te", "Te", "Mo", "Te", "Te", "Mo", "Te", "Te", "Mo", "Te", "Te", "Mo", "Te", "Te", "Mo", "Te", "Te", "Mo", "Te", "Te", "Mo", "Te", "Te", "Mo", "Te", "Te", "Mo", "Te", "Te", "Mo", "Te", "Te", "Te", "Te", "Te", "Te", "Te", "Te", "Te", "Te", "Te", "Te", "Te", "Te", "Te", "Ir", "Ir", "Ir", "Ir", "Ir", "Ir", "Ir", "Ir", "Ir", "Ir", "Ir", "Ir", "Ir", "Te", "Te", "Te", "Te", "Te", "Te", "Te", "Te", "Te", "Te", "Te", "Te", "Te", "Te", "Te", "Te", "Te", "Te", "Te", "Te", "Te", "Te", "Te", "Te", "Te", "Te", "Ir", "Ir", "Ir", "Ir", "Ir", "Ir", "Ir", "Ir", "Ir", "Ir", "Ir", "Ir", "Ir", "Te", "Te", "Te", "Te", "Te", "Te", "Te", "Te", "Te", "Te", "Te", "Te", "Te"], "positions_A": [[3.412, 8.915, 20.49], [3.444, 10.971, 22.277], [3.432, 10.951, 18.713], [1.68, 12.008, 20.485], [1.682, 14.067, 22.247], [1.702, 14.029, 18.663], [-0.091, 15.061, 20.431], [-0.106, 17.098, 22.224], [-0.115, 17.094, 18.627], [-1.896, 18.098, 20.437], [-1.884, 20.132, 22.253], [-1.924, 20.145, 18.673], [6.949, 8.902, 20.443], [6.984, 10.953, 22.236], [6.953, 10.936, 18.648], [5.213, 11.98, 20.462], [5.222, 14.043, 22.234], [5.214, 14.01, 18.648], [3.458, 15.068, 20.438], [3.429, 17.116, 22.223], [3.438, 17.108, 18.623], [1.657, 18.119, 20.42], [1.652, 20.155, 22.224], [1.637, 20.161, 18.626], [10.482, 8.947, 20.427], [10.495, 10.988, 22.221], [10.512, 10.991, 18.629], [8.73, 11.992, 20.416], [8.737, 14.037, 22.208], [8.732, 14.033, 18.61], [6.973, 15.066, 20.418], [6.944, 17.104, 22.225], [6.947, 17.126, 18.632], [5.186, 18.15, 20.428], [5.162, 20.184, 22.238], [5.188, 20.213, 18.649], [14.02, 8.962, 20.474], [14.032, 11.007, 22.263], [14.069, 11.007, 18.692], [12.274, 12.02, 20.439], [12.274, 14.061, 22.221], [12.296, 14.054, 18.628], [10.5, 15.06, 20.411], [10.485, 17.088, 22.226], [10.469, 17.114, 18.636], [8.709, 18.132, 20.446], [8.703, 20.162, 22.268], [8.703, 20.197, 18.698], [0.013, 0.058, 15.193], [3.784, 0.938, 15.197], [1.12, 3.757, 15.201], [-1.614, 6.555, 15.225], [-4.343, 9.433, 15.229], [7.558, 1.896, 15.199], [4.92, 4.718, 15.214], [2.222, 7.517, 15.159], [-0.572, 10.34, 15.166], [11.406, 2.853, 15.22], [8.71, 5.673, 15.262], [6.035, 8.535, 15.197], [3.255, 11.352, 15.145], [1.644, 1.586, 13.787], [5.4, 2.521, 13.824], [2.755, 5.313, 13.824], [0.008, 8.129, 13.863], [-2.746, 10.999, 13.831], [9.22, 3.478, 13.887], [6.554, 6.305, 13.881], [3.843, 9.132, 13.859], [1.047, 11.956, 13.855], [-1.073, 4.371, 13.853], [-3.8, 7.219, 13.898], [7.659, 10.108, 13.853], [11.983, 0.676, 13.844], [-0.538, 2.2, 12.409], [3.26, 3.146, 12.382], [0.554, 5.943, 12.447], [-2.172, 8.783, 12.466], [-4.887, 11.647, 12.403], [7.057, 4.106, 12.461], [4.375, 6.925, 12.457], [1.634, 9.742, 12.475], [5.964, 0.325, 12.435], [10.886, 5.02, 12.481], [8.19, 7.878, 12.48], [5.468, 10.715, 12.459], [9.778, 1.279, 12.47], [0.0, 0.0, 9.787], [3.811, 0.943, 9.787], [1.089, 3.772, 9.787], [-1.633, 6.601, 9.787], [-4.355, 9.43, 9.787], [7.622, 1.886, 9.787], [4.9, 4.715, 9.787], [2.178, 7.544, 9.787], [-0.544, 10.373, 9.787], [11.433, 2.829, 9.787], [8.711, 5.658, 9.787], [5.989, 8.487, 9.787], [3.267, 11.316, 9.787], [1.633, 1.572, 8.419], [5.444, 2.515, 8.419], [2.722, 5.344, 8.419], [0.0, 8.172, 8.419], [-2.722, 11.001, 8.419], [9.255, 3.458, 8.419], [6.533, 6.286, 8.419], [3.811, 9.116, 8.419], [1.089, 11.944, 8.419], [-1.089, 4.401, 8.419], [-3.811, 7.23, 8.419], [7.622, 10.058, 8.419], [11.977, 0.629, 8.419], [-0.544, 2.2, 7.009], [3.267, 3.143, 7.009], [0.544, 5.972, 7.009], [-2.178, 8.801, 7.009], [-4.9, 11.63, 7.009], [7.078, 4.086, 7.009], [4.355, 6.915, 7.009], [1.633, 9.744, 7.009], [5.989, 0.314, 7.009], [10.889, 5.029, 7.009], [8.166, 7.858, 7.009], [5.444, 10.687, 7.009], [9.8, 1.257, 7.009]]}}], "notes_on_the_results": {"notes": ["in the first cell, the learned potential slid the contact's top layer out of its crystal's stacking, so a second start was made with that slide forbidden; once DFT had relaxed both freely, the second was 11.4 meV/Å² lower in energy, so the second is given", "in the second cell, the contact's top layer has distorted, by up to 0.07 Å, as in a charge density wave that fits this cell or by the sheet's pull, while the slab's bottom was held flat, so the barriers and the step in the vacuum level include any change that this makes in the contact"]}, "run_times": ["starting structure from the learned potential PET-MAD, 3 runs (69 to 126 atoms): 27 to 53 s each on 16 vCPUs (AMD EPYC, Intel Xeon).", "r²SCAN+rVV10 relaxation in our DFT code, 2 runs (69 atoms): 1,070 to 1,805 s each on 16 vCPUs (Intel Xeon).", "r²SCAN+rVV10 relaxation in our DFT code (126 atoms): 1,255 s on 60 vCPUs (AMD EPYC).", "r²SCAN+rVV10 single point in our DFT code, 2 runs (69 to 126 atoms): 85 to 371 s each on 60 vCPUs (AMD EPYC, Intel Xeon).", "r²SCAN+rVV10 single points on the whole and its two parts in our DFT code (126 atoms): 317 s on 60 vCPUs (AMD EPYC).", "r²SCAN+rVV10 single points on the whole and its two parts in our DFT code (69 atoms): 399 s on 16 vCPUs (Intel Xeon)."]}